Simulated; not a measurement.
{"formula": "Lu4C7", "space_group": "P2_1/c", "property": "relaxed structure and formation energy", "method": {"name": "r²SCAN", "program": "dft", "known_error": "On alloys and other crystals with few anions or none in our tests, it missed measured formation enthalpies by 0.05 eV per atom and volumes by 1.5% on average. Its competing phases and elements may have used any of our builds. Put on one zero, their energies agreed within 0.13 meV per atom in nine of ten, but about one magnetic run in fifty ended in another state."}, "notes": ["A learned potential took the relaxation's first steps, and DFT finished it. No distortion of lower symmetry was looked for, except any that an order of spins or orbitals brings, so the crystal may be unstable against one.", "The hull is built from a list of measured and predicted phases of these elements, in the same method. Most of those were relaxed by a learned potential and then loosely by DFT, which in a few left the potential's cell as it was.", "The states at the Fermi level are averaged over about 0.1 eV.", "A label such as Lu1 counts that element's sites, in the structure's order.", "The formation energy is relative to hcp Lu (ferromagnetic in r²SCAN, unlike the real metal; the moments lower that metal by about 25 meV per Lu atom) and graphite.", "The relaxed crystal is itself among the listed phases, one from the Materials Project."], "structure": {"cell": {"a": 3.59, "b": 13.467, "c": 6.269, "beta": 105.35}, "sites": [["Lu", "4e", 0.0589, 0.1596, 0.1603], ["Lu", "4e", 0.366, 0.0544, 0.7398], ["C", "2a", 0, 0, 0], ["C", "4e", 0.2676, 0.6038, 0.0499], ["C", "4e", 0.3766, 0.6978, 0.0446], ["C", "4e", 0.4641, 0.2136, 0.9244]], "relaxed_in": "r²SCAN", "before_relaxation": {"source": "a calculated one from the Materials Project", "space_group": "P2_1/c", "cell": {"a": 3.583, "b": 13.458, "c": 6.257, "beta": 105.33}, "sites": [["Lu", "4e", 0.0578, 0.1598, 0.1607], ["Lu", "4e", 0.366, 0.0544, 0.7406], ["C", "2a", 0, 0, 0], ["C", "4e", 0.2676, 0.6036, 0.0495], ["C", "4e", 0.3775, 0.6975, 0.0446], ["C", "4e", 0.4636, 0.2137, 0.9241]]}}, "values": {"formation_energy_eV_per_atom": -0.452, "energy_above_hull_meV_per_atom": 0, "cohesive_energy_eV_per_atom": 6.87, "band_gap_eV": 0.0, "states_at_fermi_level_per_eV_per_atom": 0.02, "unenhanced_sommerfeld_coefficient_mJ_per_K2_per_mol_of_atoms": 0.05, "density_g_per_cm3": 8.91, "volume_Å3_per_atom": 13.29, "magnetic_order": "none", "dimensions_of_bonding": 3, "is_polar": false, "nearest_neighbours_Å": {"C–C": 1.32, "Lu–C": 2.36}, "neighbours": {"Lu1": "9 C at 2.36 to 2.77 Å and 6 Lu at 3.40 to 3.59 Å [1 more C at 3.29 Å]", "Lu2": "6 C at 2.42 to 2.60 Å and 10 Lu at 3.40 to 3.78 Å [LuC₆ octahedron, angles 84 to 96°; 1 more C at 2.94 Å]", "C1": "6 Lu (2 at 2.36, 2 at 2.46 and 2 at 2.53 Å)", "C2": "1 C at 1.33 Å and 5 Lu at 2.42 to 2.72 Å", "C3": "2 C at 1.32 and 1.33 Å (169° apart) and 3 Lu (1 at 2.41, 1 at 2.59 and 1 at 2.77 Å)", "C4": "1 C at 1.32 Å and 4 Lu at 2.37 to 2.55 Å"}, "lowest_mixture_of_other_formulas": [{"formula": "Lu3C4", "space_group": "P4/mnc", "share_of_atoms": 0.849, "formation_energy_eV_per_atom": -0.508, "structure_is_from": "the Materials Project"}, {"formula": "C", "share_of_atoms": 0.151}], "energy_above_that_mixture_meV_per_atom": -20}, "notes_on_the_results": {"notes": ["Through its 9 C, Lu1 shares faces with 2 Lu, edges with 9 Lu, and corners with 4 Lu. Through its 6 C, Lu2 shares edges with 10 Lu, and corners with 5 Lu (Lu–C–Lu 107 to 180°).", "No lower state came from starting with parallel spins.", "It has no gap, as the valence and conduction bands overlap, by at least 0.29 eV."]}, "run_times": {"relaxation_and_ground_state": ["The learned potential PET-MAD, first guess at the structure, which DFT may not use (22 atoms): 13 s on 4 vCPUs (AMD EPYC).", "r²SCAN single point (22 atoms, 30 k-points, spin-polarised): 28 s on 4 vCPUs (AMD EPYC).", "r²SCAN single point, 4 runs (22 atoms): from 11 s (120 k-points, light settings) to 22 s (324 k-points) on 16 vCPUs (AMD EPYC), summing to 66 s.", "r²SCAN relaxation (22 atoms, 140 k-points, 9 steps): 29 s on 16 vCPUs (AMD EPYC).", "r²SCAN single point with band energies, 2 runs (22 atoms, 160 k-points): 15 s (bands at 21 k-points) and 46 s (bands at 268 k-points) on 16 vCPUs (AMD EPYC).", "Together these used 44 vCPU-minutes."]}}